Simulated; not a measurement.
{"formula": "Y5MgAu6", "space_group": "Immm", "property": "optical response and colour of a metal", "method": {"name": "r²SCAN", "program": "dft", "known_error": "In our tests on 21 metals, its reflectance near 633 nm missed the measured one by 4 percentage points in the median, but by 19 to 28 in copper, TiN and AuAl₂, and in an earlier test by 38 in VN."}, "notes": ["The spectrum is that of independent particles, without local fields or spin–orbit coupling. The free electrons' damping isn't calculated, but taken as 0.1 eV. The transitions between bands are smeared by 0.1 eV, and their lifetimes, which would smooth peaks and dips, are left out.", "A reflectance is a flat surface's at normal incidence, and the colour is that of its mirror reflection in daylight. They and ε are means over polarisations. The film is free-standing and has that mean ε, and the sunlight is AM1.5G. The sphere is far smaller than the wavelength, and a value for a range is a mean over photon energy.", "r²SCAN puts the filled d bands of Au too high, so any transitions from them begin too low, in a true metal by some tenths of an eV.", "The lowest plasmon is taken as the first energy at which ε₁ rises through zero with an ε₂ under 2, or under 5 if that zero is sharp. The strongest peak of energy loss can lie far higher. Over 8 eV ε₁ often grazes zero, so the plasmon can be many eV wide, and another zero could have counted. Its energy hasn't been tested against measurement."], "values": {"unscreened_plasma_energy_of_free_electrons_eV": 4.36, "least_unscreened_plasma_energy_over_polarisations_eV": 3.99, "polarisation_of_plasmon_and_onset": "along b", "lowest_plasmon_eV": 12.07, "interband_onset_eV": null, "reflectance_percent": {"450 nm": 35, "550 nm": 42, "633 nm": 57, "650 nm": 60}, "permittivity_at_633_nm": {"ε1": -5.1, "ε2": 6.7}, "interband_ε2": {"0.5 eV": 109, "0.75 eV": 42, "1 eV": 22, "1.25 eV": 12, "1.5 eV": 8.3, "2 eV": 6.4, "3 eV": 8.2, "5 eV": 6.2}, "plasmonic_quality_−ε1/ε2_at_633_nm": 0.76, "colour_CIELAB": {"L*": 72, "a*": 8, "b*": 11, "C*": 14}, "sunlight_absorbed_by_an_opaque_piece_percent": 35, "daylight_through_a_10_nm_film_percent": 51, "width_of_hyperbolic_range_eV": 0.0, "absorption_of_a_small_sphere_in_water_um2_per_um3": {"400 to 700 nm": 30, "700 to 1350 nm": 5.6}, "mean_interband_ε2_from_800_to_2500_nm": 31}, "structure": {"cell": {"a": 5.02, "b": 7.097, "c": 15.032}, "sites": [["Y", "2a", 0, 0, 0], ["Y", "4i", 0, 0, 0.3403], ["Y", "4j", 0.5, 0, 0.1704], ["Mg", "2d", 0.5, 0, 0.5], ["Au", "4h", 0, 0.2594, 0.5], ["Au", "8l", 0, 0.2499, 0.1662]], "relaxed_in": "r²SCAN", "starting_structure": "a calculated one from the Alexandria database"}, "ground_state": {"method": "r²SCAN", "program": "dft", "energy_above_hull_meV_per_atom": 45, "magnetic_order": "none"}, "notes_on_the_results": {"notes": ["The free electrons' plasma energy is 4.36 eV (4.2 along a, 4.9 along b and 4.0 along c). The plasmon is given for light polarised along b, where the crystal conducts best. That polarisation's ε₁ first rises through zero at 2.45 eV, but with an ε₂ of 6.4 that is too damped to count as a plasmon. The lowest zero that is sharp, or has little loss, is the plasmon at 12.07 eV.", "Up to 8 eV, the mean ε₂ of the transitions between bands has a local peak of 8.4 at 3.2 eV. For light polarised along b, the ε₂ of the transitions between bands is already over 1 at 0.3 eV, the lowest energy that is looked at, so no onset is given. A clear window, in which it stays under 1 just above the plasmon, is looked for only where the plasmon lies under 5 eV.", "At 633 nm, depending on the polarisation, it reflects 54% along a, 58% along b and 59% along c, a contrast of 6 points by the unrounded values.", "Between 0.5 and 5 eV, a small sphere of it in water absorbs with its most prominent peak at 2.20 eV, where its cross-section for each volume is 34 μm² per μm³ and ε is −2.4 + 6.0i for the polarisation that absorbs most. By 5 eV that cross-section has risen further, to 56. The sphere's plasmon needs ε₁ near −3.5 and a small ε₂.", "From 2.99 eV to 3.65 eV, ε₁ is negative for one polarisation and positive for another, and that is the widest of several such stretches. But to count as hyperbolic it has to be larger in size than ε₂ in both, and no such range is 0.05 eV wide. Within that stretch it comes nearest at 3.08 eV, where ε is 2.2 + 8.2i along a, 1.6 + 8.5i along b and −0.38 + 8.3i along c."]}, "run_times": {"this_property": ["r²SCAN single point with independent-particle optics (12 atoms, 240 k-points, 120-point k-mesh for the optics, 193 bands, k·p interpolation between the k-points): 1.8 min on 4 vCPUs (AMD EPYC)."]}}